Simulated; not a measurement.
{"formula": "BaFe2Se3", "space_group": "Pmc2_1", "property": "electric field gradients and quadrupole couplings", "method": {"name": "r²SCAN+rVV10", "program": "dft", "known_error": "In our tests on 74 crystals, none a known magnet or with a U, 83 quadrupole couplings lay typically 10% from the measured ones, but small ones can be far off, and in four salts with nearly degenerate d orbitals Fe's Mössbauer splittings were mostly 1.6 to 3 times too large."}, "notes": ["The gradients are for atoms at rest. Vzz is the tensor's principal value of largest size. A coupling is the size of eQVzz/h, for the isotope's tabulated quadrupole moment Q (Stone, IAEA, INDC(NDS)-0833, 2021). A site's number counts its element's sites in the structure's order.", "The gradients are those of the magnetic state, whose order, uneven filling of the orbitals or slight distortion can give a site a gradient or an asymmetry that the structure's symmetry forbids. Where it makes a site's atoms differ, the largest is given. An NQR line leaves out the hyperfine field of that order, which would split it.", "The remaining notes are on the crystal's structure and ground state.", "Without a U, the gap in r²SCAN+rVV10 of a compound with moments on an open d shell can be several times too narrow.", "r²SCAN+rVV10 can choose the wrong magnetic order, or give one to a crystal that really has none."], "caution": "Some of these results are doubtful; see the notes after them.", "values": {"sites": {"Ba1": {"Vzz_1e21_V_per_m2": 6.52, "asymmetry": 0.46, "Vzz_axis": "towards a neighbouring Se", "isotope": "137Ba", "quadrupole_coupling_size_MHz": 37.2, "highest_NQR_line_MHz": 19.2}, "Ba2": {"Vzz_1e21_V_per_m2": 7.12, "asymmetry": 0.34, "Vzz_axis": "at 85° to its shortest bond (to Se)", "isotope": "137Ba", "quadrupole_coupling_size_MHz": 40.6, "highest_NQR_line_MHz": 20.7}, "Fe1": {"Vzz_1e21_V_per_m2": 5.19, "asymmetry": 0.88}, "Fe2": {"Vzz_1e21_V_per_m2": 4.78, "asymmetry": 0.77}, "Se1": {"Vzz_1e21_V_per_m2": -6.59, "asymmetry": 0.56}, "Se2": {"Vzz_1e21_V_per_m2": 3.14, "asymmetry": 0.96}, "Se3": {"Vzz_1e21_V_per_m2": -9.11, "asymmetry": 0.3}, "Se4": {"Vzz_1e21_V_per_m2": 6.14, "asymmetry": 0.41}, "Se5": {"Vzz_1e21_V_per_m2": 4.42, "asymmetry": 0.4}, "Se6": {"Vzz_1e21_V_per_m2": 4.67, "asymmetry": 0.61}}}, "structure": {"cell": {"a": 5.374, "b": 9.146, "c": 12.08}, "sites": [["Ba", "2a", 0, 0.2239, 0], ["Ba", "2b", 0.5, 0.2711, 0.3681], ["Fe", "4c", 0.2638, 0.1114, 0.6797], ["Fe", "4c", 0.2647, 0.3971, 0.6956], ["Se", "2a", 0, 0.0608, 0.2775], ["Se", "2a", 0, 0.2676, 0.5656], ["Se", "2a", 0, 0.4838, 0.3292], ["Se", "2b", 0.5, 0.0115, 0.0403], ["Se", "2b", 0.5, 0.2396, 0.8267], ["Se", "2b", 0.5, 0.4248, 0.093]], "relaxed_in": "r²SCAN+rVV10", "starting_structure": "a measured one from the Crystallography Open Database"}, "ground_state": {"method": "r²SCAN+rVV10", "program": "dft", "energy_above_hull_meV_per_atom": 0, "magnetic_order": "antiferromagnetic"}, "notes_on_the_results": {"notes": ["Where the asymmetry is near 1, Vzz's sign and axis say little.", "The remaining notes are on the crystal's structure and ground state.", "The crystal's relaxation began in space group Pnma with 24 atoms in the primitive cell, and didn't keep that symmetry."]}, "run_times": {"this_property": ["r²SCAN+rVV10 single point with electric field gradients (48 atoms, 36 k-points, spin-polarised): 3.2 min on 16 vCPUs (AMD EPYC)."]}}